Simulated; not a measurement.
{"molecule": "SiH3(OtBu)", "what": "The cross section and rate for the ionisation of (tert-butoxy)silane by electrons, with its polarisability, in the gas", "formula": "C4H12OSi", "ligands": {"OtBu": "tert-butoxo"}, "about": "Each species is calculated as one molecule in vacuum, in its lowest form found. Molecules are chosen to fill series, and some have never been made.", "series": ["The ions of Si(OtBu)X3, in the gas", "The ions of SiH3X, in the gas", "The ions of SiHₙ(OtBu), in the gas"], "method": {"structure": "The lowest form found of the neutral, a singlet, from starts that the learned potential OrbMol-v2 proposed. It was relaxed in ωB97X-D3(BJ), in PySCF.", "cross_section": "The binary-encounter-Bethe (BEB) model of Kim and Rudd (Phys. Rev. A 50, 3954), a formula with no fitted constant, on the binding and kinetic energies of Hartree–Fock orbitals from PySCF 2.15.1. Those are in def2-TZVP. The level with the largest share (95%) of the orbital that ωB97X-D3(BJ)'s ion lacks is moved to ωB97M-V's vertical ionisation energy, as is any that lies above that, and the others keep Hartree–Fock's energies, which are often too deep. The rates depend strongly on those levels, so they're rougher than the peak. It's the total over all the ions that a collision gives, but leaves out excitation followed by autoionisation. Orbitals of like energies are listed together. Atoms beyond Ne have that basis uncontracted, and SBKJC core potentials, after Huo and Kim (Chem. Phys. Lett. 319, 576). Ionisation from those cores is left out.", "on_G₀W₀'s_levels": "The same sum, on ωB97X-D3(BJ)'s orbitals in that basis, with their binding energies from PySCF's G₀W₀ (density-fitted, by analytic continuation), and with no level moved. Each estimates a band of the photoelectron spectrum, without spin–orbit coupling, though beyond about 20 eV a real band often breaks up into satellites. Levels that DFT puts deeper than 40 eV only keep DFT's energies, and are marked so. A level's make-up is Löwdin's, in the free atoms' orbitals.", "dipole_and_polarisability": "ωB97M-V without its VV10 term, in PySCF, with all electrons in x2c-TZVPPall and diffuse functions. The polarisability is the electronic part alone, from the dipole in small static fields."}, "checks_against_measurements": ["On 13 measured peak cross sections of main-group molecules (etchants, CO2 and halides of Si, Ga, Ge and Sn), BEB on Hartree–Fock's levels is off by a mean of 1.54 Å² (20.6%), and it misses the limits that were set beforehand (20% in values, 50% in their differences, and 85% of those with the right sign). Its mean signed error is -9.8%, and its largest is 3.71 Å². Its differences between related molecules are 38% off, and 10 of the 11 that are clearly not zero have the right sign. On those 13, BEB on G₀W₀'s levels is off by 22.7%, and misses the limits too. On 7 more (alcohols, oxides of nitrogen and C2H2), which are too few to judge, the two are off by 12.5% and 20.6%, or 16.1% and 19.5% with a rough value for SiMe4.", "The rates, and the cross sections away from the peak, aren't checked.", "On 240 measured photoelectron bands up to 20 eV, of 50 small closed-shell molecules with no metal (matched in order), G₀W₀ is off by a mean of 0.24 eV (1.6%) and at most 1.0 eV, which passes the limit of 3% that was set beforehand. On 58 measured first bands of closed shells, many with heavy atoms, G₀W₀ is off by a mean of 0.15 eV (1.3%) and at most 0.5 eV, which passes the limit of 3% that was set beforehand. Radicals' aren't checked.", "On 16 measured polarisabilities (of hydrides, halides, three metallocenes and OsO4), ωB97M-V is off by a mean of 0.31 Å³ (3.6%), which passes the limit of 6% that was set beforehand, as do its trends. It had no case like this one, so this counts as unchecked."], "vertical_ionisation_energy_eV": {"ωB97M-V": 10.1, "PBE0-D3(BJ)": 9.82, "r²SCAN-D4": 9.62, "B2GP-PLYP-D3(BJ)": 10.23, "CCSD(T)": 10.29}, "Hartree–Fock_orbitals_[binding_eV,kinetic_eV,electrons]": [[11.6, 42.7, 2, "moved to the ionisation energy"], [12.0, 39.7, 2], [13.1, 24.5, 4], [14.0, 34.4, 4], [14.1, 29.4, 2], [14.5, 34.8, 2], [15.4, 29.9, 4], [16.9, 26.8, 2], [17.3, 31.3, 4], [18.9, 27.7, 2], [21.6, 37.4, 2], [25.6, 34.8, 4], [29.1, 40.2, 2], [36.7, 67.1, 2], [305.8, 435.9, 8], [559.0, 794.3, 2]], "BEB_cross_section_Å²": {"12 eV": 0.209, "15 eV": 1.25, "20 eV": 4.6, "30 eV": 9.92, "50 eV": 14.5, "70 eV": 15.5, "100 eV": 15.2, "200 eV": 12.2, "500 eV": 7.14, "1000 eV": 4.33}, "its_peak": {"eV": 77, "Å²": 15.6}, "BEB_rate_coefficient_for_Maxwellian_electrons_m³_per_s": {"kT = 2 eV": {"value": 2e-16, "with_the_methods'_highest_and_lowest_ionisation_energies": [1.9e-16, 2.3e-16]}, "kT = 3 eV": {"value": 2e-15, "with_the_methods'_highest_and_lowest_ionisation_energies": [2e-15, 2.2e-15]}, "kT = 5 eV": {"value": 1.6e-14, "with_the_methods'_highest_and_lowest_ionisation_energies": [1.6e-14, 1.7e-14]}, "kT = 10 eV": {"value": 9.6e-14, "with_the_methods'_highest_and_lowest_ionisation_energies": [9.5e-14, 9.8e-14]}}, "on_G₀W₀'s_levels": {"G₀W₀_levels_[binding_eV,kinetic_eV,electrons,make-up]": [[10.5, 48.7, 2, "52% O 2p, 24% H 1s"], [11.0, 45.9, 2, "40% O 2p, 27% C 2p"], [12.4, 24.9, 4, "41% H 1s, 33% C 2p"], [13.1, 33.9, 4, "37% C 2p, 34% H 1s"], [13.4, 29.2, 2, "56% C 2p, 41% H 1s"], [13.6, 35.8, 2, "41% C 2p, 31% H 1s"], [14.4, 29.1, 4, "50% C 2p, 32% H 1s"], [15.7, 29.1, 4, "56% C 2p, 24% H 1s"], [16.2, 29.8, 2, "45% C 2p, 25% H 1s"], [17.4, 28.2, 2, "32% H 1s, 26% C 2p"], [19.6, 36.4, 2, "31% O 2p, 22% H 1s"], [22.7, 35.6, 4, "47% C 2s, 32% H 1s"], [25.3, 41.7, 2, "53% C 2s"], [31.0, 66.5, 2, "61% O 2s"], [279.9, 435.5, 8, "99% C 1s", "DFT's"], [522.6, 793.8, 2, "100% O 1s", "DFT's"]], "BEB_cross_section_Å²": {"12 eV": 0.214, "15 eV": 1.71, "20 eV": 5.66, "30 eV": 11.5, "50 eV": 16.3, "70 eV": 17.3, "100 eV": 16.8, "200 eV": 13.3, "500 eV": 7.76, "1000 eV": 4.69}, "its_peak": {"eV": 74, "Å²": 17.3}, "BEB_rate_coefficient_for_Maxwellian_electrons_m³_per_s": {"kT = 2 eV": 2.4e-16, "kT = 3 eV": 2.5e-15, "kT = 5 eV": 1.9e-14, "kT = 10 eV": 1.1e-13}, "agreement": "Its first level, at 10.51 eV, is 4% above ωB97M-V's vertical ionisation energy. Its peak is 11% above that on Hartree–Fock's levels, and its rate at kT = 3 eV is 24% above theirs."}, "in_ωB97M-V": {"dipole_moment_D": 1.5, "mean_polarisability_Å³": 12.1}, "atoms_in_ωB97X-D3(BJ)_Å": "Si 0.000 0.000 0.000; H -1.204 -0.621 -0.617; H 0.298 -0.747 1.255; H 1.145 -0.122 -0.933; C -2.351 1.497 1.399; C -1.016 2.233 1.272; C -0.253 2.212 2.599; C -1.235 3.668 0.796; O -0.198 1.606 0.267; H -2.204 0.460 1.746; H -3.002 2.003 2.129; H -2.871 1.469 0.429; H -0.071 1.177 2.930; H -0.825 2.729 3.385; H 0.719 2.715 2.483; H -0.267 4.173 0.664; H -1.833 4.235 1.527; H -1.762 3.672 -0.170", "run_times": ["ωB97X-D3(BJ) relaxations of a neutral species, with its vibrations, and its single points in four functionals and with spin–orbit coupling, and its ions at that structure, its Hartree–Fock orbitals and its dipole in small fields, in PySCF (18 atoms): 385 s on 8 vCPUs (AMD EPYC).", "ωB97X-D3(BJ) single points of a neutral and its cation, with the neutral's Hartree–Fock orbitals and G0W0 levels, in PySCF (18 atoms): 115 s on 4 vCPUs (Intel Xeon)."]}